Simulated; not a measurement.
{"formula": "Sr3WO6", "space_group": "R-3", "property": "point defect", "of": {"defect": "O vacancy", "site": ["O", "18f", 0.0259, 0.1764, 0.4071]}, "method": {"name": "DD-RSH-CAM supercell at one k-point, with the atoms held where r²SCAN left them after a search in PBEsol, and corrected for its size, with a higher spin's energy counted from its closed shell's by a second code", "program": "VASP 6.6.1, with our DFT code for the band gap and the permittivities, our DFT code for the energy of a higher spin against its closed shell, and pydefect 0.10.1 for the correction", "known_error": "Seven anion vacancies' levels were 0.2 eV from measured ones on average. None of those checks against measurement had a state whose energy was counted from its closed shell's by a second code, as one is here."}, "notes": ["The remaining notes are on the crystal's structure and ground state.", "In a wide-gap oxide of Ti, V, Nb, Ta, Mo or W, the gap in r²SCAN is typically 0 to 15% below the measured edge of absorption, by our tests."], "caution": "Some of these results are doubtful; see the notes after them.", "values": {"host_band_gap_eV": 6.36, "stable_charges": [2, 1, 0], "further_charges_may_be_stable": true, "transition_levels": [{"charges": "+2/+1", "above_valence_band_eV": 4.62, "below_conduction_band_eV": 1.74}, {"charges": "+1/0", "above_valence_band_eV": 5.03, "below_conduction_band_eV": 1.34}]}, "structure": {"cell": {"a": 9.828, "c": 11.479}, "sites": [["Sr", "18f", 0.0403, 0.2696, 0.2061], ["W", "3a", 0, 0, 0], ["W", "3b", 0, 0, 0.5], ["O", "18f", 0.0256, 0.1707, 0.9013], ["O", "18f", 0.0259, 0.1764, 0.4071]], "relaxed_in": "r²SCAN", "starting_structure": "a calculated one from the Alexandria database"}, "ground_state": {"method": "r²SCAN", "program": "our DFT code", "energy_above_hull_meV_per_atom": 22, "magnetic_order": "none"}, "notes_on_the_results": {"notes": ["Charges from +2 to 0 were calculated, in a supercell of 60 atoms whose images lie 9.8 Å apart. There, at one mean-value k-point, away from Γ, VASP relaxed six defect structures with PBEsol, and then, with r²SCAN, the best at each charge that the defect held. A relaxation stops, often at its first step in the second functional, once it is predicted to gain under 4 meV more in the first or 8 meV in the second, and that gain is counted. One that runs out of steps may have up to 50 meV left. The size correction (after Kumagai and Oba) uses a static permittivity of 11.9 to 13.5 by axis. Of two sites it is on the one that is lowest at a charge of +2, by 0.56 eV in PBEsol. Its other charges were started only there, and on another site its levels may differ.", "VASP then ran DD-RSH-CAM on three of the defect's structures and on the perfect cell, with the atoms held. Those are the states that were stable in r²SCAN or might become so, and the hybrid hasn't tested any other charge. The valence-band top is the perfect cell's highest level, moved by r²SCAN's step from its k-point to the true top, and the gap of 6.4 eV is DD-RSH-CAM's by our DFT code. These values leave out spin–orbit coupling, which narrows the ground state's gap by 0.06 eV. DD-RSH-CAM's share of exact exchange falls from 100% at short range to 28% at long range, which is the inverse of the crystal's electronic permittivity, and is half way between at 0.4 Å. Where a band edge is made of d levels whose shell isn't full, DD-RSH-CAM's gap can be far too wide: by 1 to 3 eV in the monoxides from MnO to NiO (Liu et al., 2020, J. Phys.: Condens. Matter 32, 015502). In our tests it is 0.7 eV too wide in TiO₂, whose shell is empty, and in LiCoO₂, whose cobalt has no moment, it is 6.5 eV where HSE06 gives 4.2.", "As the Fermi level rises through the gap, the defect's charge goes from +2 to +1, then 0. (+2/+1) lies 4.62 eV above the valence-band top and 1.74 eV below the conduction-band bottom. (+1/0) lies 5.03 eV above the valence-band top and 1.34 eV below the conduction-band bottom. No negative state was found to be stable in the gap.", "Counting from the valence-band top, the study from r²SCAN's energies, in HSE06's gap of 4.7 eV, has (+2/+1) at 3.35 eV; (+1/0) at 4.06 eV. That puts (+2/+1) 1.38 eV and (+1/0) 0.67 eV below HSE06's conduction-band bottom.", "At a charge of +2, its nearest W (at first 1.94 Å away) moves about 0.35 Å outwards. At a charge of +1, with one unpaired electron and 50% of the atoms' spin on one W, its nearest W (at first 1.94 Å away) moves about 0.2 Å outwards. At a charge of 0, with two unpaired electrons and 50% of the atoms' spin on one W, its nearest W (at first 1.94 Å away) moves about 0.15 Å outwards.", "Where a closed shell's last filled and first empty orbitals lay close in energy and were at least partly localised, our DFT code relaxed it in r²SCAN both without spin and as a triplet. For the charge of 0, where they lay 0.61 eV apart, the triplet lies 0.10 eV higher than the closed shell. So the spin at 0 is unsure in r²SCAN. Our DFT code then ran DD-RSH-CAM on both spins, each held at its own structure in r²SCAN. The higher spin's energy is VASP's for the closed shell plus our DFT code's difference, and its atoms' spins are our DFT code's, by Hirshfeld's partition. In DD-RSH-CAM the triplet at 0 is 0.13 eV lower than the closed shell, and takes its place. That is too near for DD-RSH-CAM to settle the spin. No state with opposed spins and no net moment was sought.", "At a charge of 0, DD-RSH-CAM leaves a force of 1.0 eV/Å, net of any in the perfect cell, on an atom, so that state might gain up to some tenths of an eV by relaxing.", "No run was made at a negative charge, since the search stops where PBEsol shows no level of the defect's own for more electrons, so such a state isn't ruled out.", "Each charge's spin was chosen at a k-point that splits degenerate levels, and in PBEsol unless another came close there or a triplet was run as above, so a higher one may be the true one.", "The remaining notes are on the crystal's structure and ground state.", "The crystal lies 22 meV per atom above another structure of this formula, one from the Materials Project in space group P1."]}, "run_times": {"this_property": ["Our DFT code, r²SCAN DFPT permittivity and Born charges with their ground state (20 atoms, 32 k-points, further k-points of its own for the field's response): 14 s on 16 vCPUs (AMD EPYC).", "Our DFT code, RPA@r²SCAN dielectric matrix at one q-point with its ground state (20 atoms, 4 k-points, 1,335 empty bands, 150 eV screening cutoff): 28 s on 16 vCPUs (Intel Xeon).", "Our DFT code, DD-RSH-CAM single point (20 atoms, 3×3×3 k-mesh): 70 s on 16 vCPUs (Intel Xeon).", "Our DFT code, DD-RSH-CAM's screened stand-in single point with band energies (20 atoms, 3×3×3 k-mesh, bands at 1 k-point): 64 s on 16 vCPUs (Intel Xeon).", "Our DFT code, r²SCAN single point (20 atoms, 32 k-points): 9 s on 4 vCPUs (Intel Xeon).", "Our DFT code, HSE06 single point with band energies (20 atoms, 3×3×3 k-mesh, bands at 1 k-point): 35 s on 16 vCPUs (AMD EPYC).", "Our DFT code, r²SCAN single point with band energies (20 atoms, 54 k-points, bands at 4 k-points): 16 s on 4 vCPUs (Intel Xeon).", "Our DFT code, r²SCAN DFPT Γ-point phonons, permittivity and Born charges with their ground state (20 atoms, 32 k-points, further k-points of its own for the field's response): 34 s on 16 vCPUs (AMD EPYC).", "pydefect, finite-size charge corrections, 9 runs: 2 s each on 4 vCPUs, summing to 18 s.", "Our DFT code, r²SCAN relaxation of a supercell's atoms, to compare its spins, 2 runs (59 atoms, 1 k-point): 1.9 min (2 steps) and 9.0 min (spin-polarised, 5 steps) on 4 vCPUs (Intel Xeon).", "Our DFT code, DD-RSH-CAM single point of a supercell, to compare its spins, 2 runs (59 atoms, 1 k-point): 7.7 min and 25 min (spin-polarised) on 4 vCPUs (Intel Xeon).", "Its runs, timed or not, include those on the perfect crystal, and the semilocal search for the defect's structures."]}}